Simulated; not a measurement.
{"title": "CH₂F₂ breaking its C–F bond, on bare monoclinic ZrO₂(-111)", "sort": "an etchant's dissociation", "process": "chemical etching, by neutral molecules or atoms in a vacuum, with no ions, light or solvent", "equation": "the surface + CH₂F₂(g) → CH₂F (on 1 O) + F (on 1 Zr)", "notation": "A star marks an atom that is bound to the rest of the solid, a dot a dangling bond, and (g) one molecule or atom in the gas.", "surface": "bare monoclinic ZrO₂(-111).", "molecules": ["CH₂F₂, difluoromethane"], "series": [{"series": "A molecule breaks one of its bonds on a bare surface (the surface: bare monoclinic ZrO₂(-111))", "what_changes": "the etchant", "here": "CH₂F₂"}, {"series": "A molecule breaks one of its bonds on a bare surface (the etchant: CH₂F₂)", "what_changes": "the surface and its site", "here": "bare monoclinic ZrO₂(-111)"}], "method": {"slab": "The slab was cut from the bulk crystal, with 3 trilayers, of which the lowest is held. Its back is bare and relaxed. For this record DFT relaxed all but the 36 held atoms of the slab's 108 (Zr₃₆O₇₂), in a periodic cell of 11.97 by 12.18 Å at 114° (1.33 nm²) that is 25 Å high. The cell's sides and the held atoms' places were set beforehand, with our DFT code, another plane-wave PAW code.", "dft": "Plane-wave PAW DFT in VASP 6.6.1, with a cutoff of 500 eV, the Γ point alone, Gaussian smearing of 0.01 eV and a dipole correction. Each gas is one molecule in a box, at the same cutoff. The PAW datasets are VASP's C_GW_new, F_GW_new, H_GW, O_GW_new and Zr_sv_GW, whose projectors are applied in real space on slabs. Structures were converged on r²SCAN+rVV10's own forces, to 0.03 eV/Å unless a doubt says otherwise, by our optimiser, in which a learned potential only chooses the next point. Each energy is then a single point from a fresh start, with its total moment held at a whole number. Where a closed shell on a slab had orbitals that polarise easily, or a narrow gap, a start with opposed moments was tried too, and a triplet if that won, if the gap was narrow or, in r²SCAN+rVV10, if one atom had filled and empty levels close together. A molecule with a small gap was tried at other total moments. Other methods began from r²SCAN+rVV10's moments, and on a slab kept an open shell's total. The lowest state is given, and that search can miss a lower one. The values in HSE06-D3(BJ), rev-vdW-DF2 and RPBE are such single points on r²SCAN+rVV10's structures, and not those methods' own minima or saddles. RPBE has no dispersion term, so can put a state that dispersion binds, as it does a large adsorbed molecule, far too high. Short launches in RPBE start each run, seed its spins, and print the charges of r²SCAN+rVV10's orbitals, which they then hold still. Their energies and forces, of which VASP can warn, aren't used. HSE06's exact exchange is on VASP's coarser grid (PRECFOCK = Fast), which by an estimate puts about 1% of such cases off by 0.02 to 0.05 eV, or over 10% of a small value.", "search": "Paths were searched with the potential PET-MAD (PET-MAD-S 1.6, learned from r²SCAN without spin), with D3(BJ) added. From 15 choices of reacting atoms it relaxed 112 poses with the bonds half made, tried to climb from 16 of them to saddles, and drove the bonds from 10 other starts, and found 20 paths, repeats included. 3 of the lowest paths were then tried in DFT. The record gives one that runs downhill from the gas if there is one, and otherwise the lowest, preferring those without side reactions. Each saddle has a negative curvature in DFT, and was followed down on both sides. A lower path, or another reaction altogether, may exist. Any barrier between the gas and the path's start wasn't searched for in DFT. Beside those counts, a second search from 40 new starts, with another learned potential, offered DFT no further path. The lowest product was sought from poses of the whole gas, and then by 209 relaxations in another learned potential, with the fragments set down at random sites or as in like cases' products. DFT relaxed 4 of the forms that those searches gave. The times that are listed leave out those searches' runs on the potentials.", "zero_point_terms": "They are harmonic, from the vibrations of 15 atoms at and around the reacting bonds, with all the others held. DFT's are from central differences of 0.03 Å, which soften the turning of an X–H, so that a free H₂'s or HF's reads up to about 200i cm⁻¹. "}, "known_errors": ["This sort of step hasn't been checked against measurements. Where 17 saddles from the same search were set against experiments, mostly for small molecules on silicon and metals, r²SCAN+rVV10's energy from the gas was off by 0.38 eV on average (70% of their mean size), and too low in 16. These checks, and any counts of repeated searches, are from calculations in our DFT code, another code. The quickest 26 of 28 steps that were searched afresh in both codes had the same sort of outcome, though in one a search found only a part of the path. Their r²SCAN+rVV10 barriers and other energies differed by a mean 0.018 eV (under 2%), and by at most 0.05 eV but for two reaction energies (0.13 and 0.28 eV), whose searches probably found different products. The other 2 weren't compared.", "In a random 44 steps with a whole barrier, a harder search from another seed moved that by a mean 0.04 eV (3%), and lowered no highest saddle by over 0.05 eV, but in two it found only a barrier 0.3 or 0.5 eV (5 or 48%) higher. Of eight with a partial or stray path, it lowered one by 1.05 eV (75% of those barriers' mean). Of 11 with no barrier, it gave a saddle in one. ", "Energies are electronic ones, extrapolated to no smearing, with no zero-point, thermal or entropy terms and no spin–orbit coupling. They hold for this slab and coverage, and the slab's size wasn't varied for this case.", "The usual search tries only some starts, at nearby pairs of sites, so for a dissociation it can miss a much easier route, such as an attack from another side or by a farther atom."], "reacting_bonds": {"mechanism_searched": "One C–F bond parts. The halves were drawn towards open atoms of the surface, but are free to end anywhere, or to part further.", "site_and_mechanism": "with F drawn to Zr and C to O", "bonds_to_break": ["F112–C109"], "pairs_that_the_search_drew_together": ["Zr88–F112", "O106–C109"]}, "outcome": "One saddle was found on the path. The lowest product found with no other bond of the gas parted is CH₂F (on 1 O and 1 Zr) + F (on 1 Zr).", "values": [{"quantity": "barrier", "definition": "The energy of the saddle less that of the adsorbed complex. The path itself starts 0.26 eV above the latter, and no barrier between those two was calculated.", "eV": {"r²SCAN+rVV10": 1.4, "HSE06-D3(BJ)": 1.56, "rev-vdW-DF2": 1.29, "RPBE": 1.4}, "agreement": "The slab's 3 methods with dispersion span 0.27 eV, or 19% of r²SCAN+rVV10's value.", "zero_point_term_to_add_eV": {"r²SCAN+rVV10": -0.05}}, {"quantity": "saddle's energy from the gas", "definition": "The energy of the saddle less that of the reactants apart. It's negative where the saddle lies below the gas's level.", "eV": {"r²SCAN+rVV10": 0.57, "HSE06-D3(BJ)": 0.86, "rev-vdW-DF2": 0.63, "RPBE": 1.46}, "agreement": "The slab's 3 methods with dispersion agree on the sign, and span 0.29 eV, or 51% of r²SCAN+rVV10's value. RPBE, without dispersion, has the same sign as r²SCAN+rVV10.", "zero_point_term_to_add_eV": {"r²SCAN+rVV10": -0.01}}, {"quantity": "reverse barrier", "definition": "The energy of the saddle less that of the path's end.", "eV": {"r²SCAN+rVV10": 2.69, "HSE06-D3(BJ)": 2.97, "rev-vdW-DF2": 2.57, "RPBE": 2.74}, "agreement": "The slab's 3 methods with dispersion span 0.40 eV, or 15% of r²SCAN+rVV10's value.", "zero_point_term_to_add_eV": {"r²SCAN+rVV10": -0.03}}, {"quantity": "largest rise", "definition": "Each method's own largest rise from one state to a later one, between the reactants and the products, among the states that it calculated. In r²SCAN+rVV10 it's from the adsorbed complex to the saddle.", "eV": {"r²SCAN+rVV10": 1.4, "HSE06-D3(BJ)": 1.56, "rev-vdW-DF2": 1.29, "RPBE": 1.46}, "agreement": "The slab's 3 methods with dispersion span 0.27 eV, or 19% of r²SCAN+rVV10's value.", "zero_point_term_to_add_eV": {"r²SCAN+rVV10": -0.05}}, {"quantity": "adsorption energy", "definition": "The energy of the adsorbed complex less that of the reactants apart. It's negative where the gas binds, before it reacts. Only places near the reacting sites were searched.", "eV": {"r²SCAN+rVV10": -0.84, "HSE06-D3(BJ)": -0.69, "rev-vdW-DF2": -0.67, "RPBE": 0.05}, "agreement": "The slab's 3 methods with dispersion agree on the sign, and span 0.17 eV, or 20% of r²SCAN+rVV10's value. RPBE, without dispersion, has the opposite sign to r²SCAN+rVV10.", "zero_point_term_to_add_eV": {"r²SCAN+rVV10": 0.05}}, {"quantity": "reaction energy", "definition": "The energy of the path's end less that of the reactants apart. It's negative where the step releases energy. The product is the minimum in which this path ends, and may not be the lowest.", "eV": {"r²SCAN+rVV10": -2.13, "HSE06-D3(BJ)": -2.11, "rev-vdW-DF2": -1.95, "RPBE": -1.28}, "agreement": "The slab's 3 methods with dispersion agree on the sign, and span 0.18 eV, or 8% of r²SCAN+rVV10's value. RPBE, without dispersion, has the same sign as r²SCAN+rVV10.", "zero_point_term_to_add_eV": {"r²SCAN+rVV10": 0.02}}, {"quantity": "reaction energy to the lowest product found", "definition": "The energy of the same bond's splitting, to the lowest product of a separate search over sites and conformers, which a learned potential proposed and DFT relaxed. No path to that product was calculated. This case's series take this value. In it C109 is bonded to H110, H111, O107 and F113; F112 is bonded to Zr97.", "eV": {"r²SCAN+rVV10": -2.49, "HSE06-D3(BJ)": -2.34, "rev-vdW-DF2": -2.24, "RPBE": -1.31}, "agreement": "The slab's 3 methods with dispersion agree on the sign, and span 0.25 eV, or 10% of r²SCAN+rVV10's value. RPBE, without dispersion, has the same sign as r²SCAN+rVV10."}], "rate_constants": {"about": "log₁₀ of rates in s⁻¹ over one saddle at one site, by harmonic transition-state theory. Each takes its method's energies, and r²SCAN+rVV10's quantum vibrations of the atoms that the zero-point terms cover, with those under 50 cm⁻¹ raised to that. The spread is that of the methods with dispersion. It isn't the whole error, since tunnelling, other paths, anharmonic motion and the other atoms' entropy are left out. None is given where a barrier is too low for the theory, or from a molecule that the method binds by under 3kT. They haven't been checked against measurements, and aren't rates of growth or etching.", "tables": [{"of": "From the gas over the saddle. It's for a free site and an ideal gas at 1 Torr, and holds while adsorbed molecules mostly desorb again. None is given where they would mostly fill the site.", "rates": [{"celsius": 25, "log10_per_second": {"r²SCAN+rVV10": null, "HSE06-D3(BJ)": -13.8, "rev-vdW-DF2": -9.8, "RPBE": -23.9}}, {"celsius": 250, "log10_per_second": {"r²SCAN+rVV10": -4.5, "HSE06-D3(BJ)": -7.3, "rev-vdW-DF2": -5.0, "RPBE": -13.1}, "spread_in_decades": 2.8}, {"celsius": 600, "log10_per_second": {"r²SCAN+rVV10": -1.9, "HSE06-D3(BJ)": -3.6, "rev-vdW-DF2": -2.2, "RPBE": -7.0}, "spread_in_decades": 1.7}]}, {"of": "From the adsorbed complex over the saddle. The molecule can desorb instead, so this doesn't rank gases by how readily they react.", "rates": [{"celsius": 25, "log10_per_second": {"r²SCAN+rVV10": -10.3, "HSE06-D3(BJ)": -12.9, "rev-vdW-DF2": -8.4, "RPBE": null}, "spread_in_decades": 4.5}, {"celsius": 250, "log10_per_second": {"r²SCAN+rVV10": -0.3, "HSE06-D3(BJ)": -1.8, "rev-vdW-DF2": 0.7, "RPBE": null}, "spread_in_decades": 2.5}, {"celsius": 600, "log10_per_second": {"r²SCAN+rVV10": 5.0, "HSE06-D3(BJ)": 4.1, "rev-vdW-DF2": 5.6, "RPBE": null}, "spread_in_decades": 1.5}]}, {"of": "Backwards from the path's end over the saddle.", "rates": [{"celsius": 25, "log10_per_second": {"r²SCAN+rVV10": -33.1, "HSE06-D3(BJ)": -37.9, "rev-vdW-DF2": -31.1, "RPBE": -33.9}, "spread_in_decades": 6.8}, {"celsius": 250, "log10_per_second": {"r²SCAN+rVV10": -13.7, "HSE06-D3(BJ)": -16.4, "rev-vdW-DF2": -12.5, "RPBE": -14.2}, "spread_in_decades": 3.9}, {"celsius": 600, "log10_per_second": {"r²SCAN+rVV10": -3.3, "HSE06-D3(BJ)": -4.9, "rev-vdW-DF2": -2.6, "RPBE": -3.6}, "spread_in_decades": 2.3}]}]}, "states": {"about": "All of these are r²SCAN+rVV10's, unless a key names another method. An atom's number is its place in the cell, and a bonded neighbour is any atom within about 1.3 times the sum of the covalent radii, which at a saddle can be a mere contact. Energies count from the surface before the step, with any arriving gas far away. An imaginary wavenumber is from DFT's curvature along a direction that the optimiser's model gave, so its size is roughly a lower limit. Stiff vibrations are the harmonic ones above 1300 cm⁻¹, of the atoms around the reacting bonds alone. A slab's gap and edges are those of the whole thin slab at its k-points, surface states and underside included, so they aren't the material's own. Where a molecule has no bound empty level, its LUMO is a state of its box. The dipole is the whole cell's, and is positive where its positive end is on top. Bader's charges are from VASP's smooth valence density, in basins that critic2 found, and in tests lay up to 0.23 e from those of our DFT code (about 6% of Si's, and 10% of H's). ", "in_order": [{"state": "the surface before the step", "is": "a minimum", "bonded_neighbours_Å": {"Zr88": "O96 2.06, O101 2.11, O77 2.12, O67 2.12, O79 2.13, O86 2.15", "O106": "Zr82 1.98, Zr99 1.98"}, "bader_charges_e": {"Zr88": 2.64, "O106": -1.21}, "gap_eV": {"r²SCAN+rVV10": 4.16, "HSE06-D3(BJ)": 5.25}, "band_edges_from_the_vacuum_eV": {"r²SCAN+rVV10": {"highest_filled": -6.88, "lowest_empty": -2.72}, "HSE06-D3(BJ)": {"highest_filled": -7.57, "lowest_empty": -2.32}}, "dipole_e_Å": 0.0}, {"state": "the arriving gas", "is": "a molecule of CH₂F₂", "lengths_Å": {"F112–C109": 1.36}, "stiff_vibrations_per_cm": [1437, 1518, 3028, 3103], "bonded_neighbours_Å": {"C109": "H110 1.09, H111 1.09, F112 1.36, F113 1.36", "F112": "C109 1.36"}, "bader_charges_e": {"C109": 1.16, "F112": -0.67}, "homo_lumo_gap_eV": {"r²SCAN+rVV10": 8.4, "HSE06-D3(BJ)": 9.16}}, {"state": "the adsorbed complex", "is": "a minimum off the path, the lowest that was found with the gas whole, which may lie at another site", "energy_eV": -0.84, "lengths_Å": {"F112–C109": 1.38, "F112–Zr91": 2.51, "F113–Zr89": 2.64}, "stiff_vibrations_per_cm": [1458, 1507, 3030, 3159], "bonded_neighbours_Å": {"Zr89": "O94 2.05, O78 2.12, O80 2.13, O102 2.13, O68 2.14, O87 2.16, F113 2.64", "Zr91": "O70 2.04, O103 2.09, O87 2.11, O94 2.17, O79 2.23, O101 2.26, F112 2.51", "C109": "H110 1.09, H111 1.09, F112 1.38, F113 1.39", "F112": "C109 1.38, Zr91 2.51", "F113": "C109 1.39, Zr89 2.64"}, "bader_charges_e": {"Zr89": 2.66, "Zr91": 2.66, "C109": 1.0, "F112": -0.68, "F113": -0.69, "sum over the atoms from the gas": -0.02}, "gap_eV": {"r²SCAN+rVV10": 4.16, "HSE06-D3(BJ)": 5.25}, "dipole_e_Å": 0.37, "other_bonds_since_the_reactants": "Zr89–F113 and Zr91–F112 formed"}, {"state": "the path's start", "is": "a minimum", "energy_eV": -0.58, "lengths_Å": {"F112–C109": 1.41, "Zr88–F112": 2.44, "O106–C109": 3.05}}, {"state": "the saddle", "is": "a saddle", "energy_eV": 0.57, "lengths_Å": {"F112–C109": 1.95, "Zr88–F112": 2.14, "O106–C109": 2.21}, "imaginary_wavenumber_per_cm": 409, "stiff_vibrations_per_cm": [1435, 3188, 3404], "bonded_neighbours_Å": {"Zr88": "O96 2.10, O77 2.10, O79 2.15, O86 2.16, O101 2.18, O67 2.25, F112 2.14", "O106": "Zr99 2.05, Zr82 2.08", "C109": "H111 1.07, H110 1.07, F113 1.29", "F112": "Zr88 2.14"}, "bader_charges_e": {"Zr88": 2.69, "O106": -1.2, "C109": 0.85, "F112": -0.69, "sum over the atoms from the gas": -0.11}, "gap_eV": {"r²SCAN+rVV10": 3.8, "HSE06-D3(BJ)": 4.92}, "dipole_e_Å": 0.1}, {"state": "the path's end", "is": "a minimum", "energy_eV": -2.13, "lengths_Å": {"F112–C109": 3.44, "Zr88–F112": 1.95, "O106–C109": 1.38}, "stiff_vibrations_per_cm": [1414, 1514, 2998, 3065], "bonded_neighbours_Å": {"Zr88": "F112 1.95, O96 2.11, O77 2.15, O79 2.16, O86 2.19, O101 2.21, O67 2.36", "O106": "C109 1.38, Zr99 2.20, Zr82 2.23", "C109": "H110 1.10, H111 1.10, O106 1.38, F113 1.40", "F112": "Zr88 1.95"}, "bader_charges_e": {"Zr88": 2.7, "O106": -1.29, "C109": 1.13, "F112": -0.73, "sum over the atoms from the gas": -0.17}, "gap_eV": {"r²SCAN+rVV10": 4.16, "HSE06-D3(BJ)": 5.25}, "dipole_e_Å": -0.16}]}, "structures": {"about": "Positions in Å of the reacting groups and the atoms that hold them, with the vacuum along +z. The minima and saddles are r²SCAN+rVV10's. The slab is periodic in its plane, so two bonded atoms may be printed a cell apart.", "the path's start": "O67 1.65 5.68 11.30; O77 3.23 7.32 12.68; O79 2.45 3.75 12.87; Zr82 1.43 1.83 13.39; O86 0.88 7.55 13.74; Zr88 2.03 5.76 13.43; O96 0.04 5.20 13.65; Zr99 -1.20 3.54 13.89; O101 3.96 5.32 14.24; O106 0.36 2.73 14.82; C109 2.01 4.50 16.68; H110 2.46 3.73 16.06; H111 1.07 4.20 17.15; F112 1.69 5.59 15.83; F113 2.87 4.97 17.59", "the saddle": "O67 1.65 5.69 11.30; O77 3.26 7.34 12.70; O79 2.44 3.78 12.91; Zr82 1.46 1.81 13.35; O86 0.85 7.60 13.55; Zr88 2.07 5.81 13.51; O96 0.07 5.21 13.77; Zr99 -1.22 3.54 13.86; O101 4.09 5.31 14.15; O106 0.33 2.67 14.87; C109 1.35 4.22 16.08; H110 2.08 3.84 15.39; H111 0.40 4.68 15.88; F112 1.99 6.00 15.63; F113 1.60 3.94 17.31", "the path's end": "O67 1.65 5.68 11.26; O77 3.23 7.32 12.72; O79 2.44 3.75 12.90; Zr82 1.55 1.76 13.25; O86 0.83 7.59 13.55; Zr88 2.04 5.76 13.59; O96 0.01 5.17 13.63; Zr99 -1.29 3.59 13.82; O101 4.12 5.30 14.14; O106 0.42 2.74 14.91; C109 0.75 2.69 16.24; H110 1.81 2.94 16.39; H111 0.11 3.34 16.84; F112 1.88 5.86 15.53; F113 0.58 1.39 16.72"}, "run_times": ["search for the step's paths with the learned potential PET-MAD and D3(BJ) (113 atoms): 1,256 s on 16 vCPUs (AMD EPYC).", "starts for a second search with the learned potential PET-MAD and D3(BJ) (113 atoms): 471 s on 8 vCPUs (AMD EPYC).", "searches for saddles and their ends with a learned potential, and not DFT (113 atoms): 34 s on one shared H100.", "r²SCAN+rVV10 relaxation in VASP, with the learned potential PET-MAD choosing the steps (108 atoms): 798 s on 16 vCPUs (AMD EPYC).", "r²SCAN+rVV10 single point in VASP, after a rough start in RPBE, 11 runs (108 to 113 atoms): 271 to 630 s each on 32 vCPUs (AMD EPYC, Intel Xeon).", "r²SCAN+rVV10 relaxation of a molecule in VASP, with the learned potential PET-MAD choosing the steps (5 atoms): 182 s on 8 vCPUs (AMD EPYC).", "r²SCAN+rVV10 single point of a molecule in VASP, after a rough start in RPBE (5 atoms): 83 s on 8 vCPUs (Intel Xeon).", "r²SCAN+rVV10 search for saddles and their ends in VASP, with the learned potential PET-MAD choosing the steps (113 atoms): 7,207 s on 32 vCPUs (AMD EPYC).", "r²SCAN+rVV10 relaxation in VASP, with the learned potential PET-MAD choosing the steps, 7 runs (113 atoms): 401 to 2,336 s each on 32 vCPUs (AMD EPYC, Intel Xeon).", "rev-vdW-DF2 single point in VASP, after a rough start in RPBE, 5 runs (108 to 113 atoms): 289 to 363 s each on 16 vCPUs (AMD EPYC, Intel Xeon).", "RPBE single point in VASP, after a rough start in RPBE, 5 runs (108 to 113 atoms): 229 to 395 s each on 16 vCPUs (AMD EPYC, Intel Xeon).", "HSE06-D3(BJ) single point in VASP, after a rough start in RPBE, 5 runs (108 to 113 atoms): 632 to 1,178 s each on 32 vCPUs (AMD EPYC, Intel Xeon).", "rev-vdW-DF2 single point of a molecule in VASP, after a rough start in RPBE (5 atoms): 37 s on 8 vCPUs (AMD EPYC).", "RPBE single point of a molecule in VASP, after a rough start in RPBE (5 atoms): 20 s on 8 vCPUs (AMD EPYC).", "HSE06-D3(BJ) single point of a molecule in VASP, after a rough start in RPBE (5 atoms): 31 s on 8 vCPUs (AMD EPYC).", "r²SCAN+rVV10 force constants by finite differences in VASP, 4 runs (108 to 113 atoms): 5,556 to 14,946 s each on 32 vCPUs (AMD EPYC, Intel Xeon).", "r²SCAN+rVV10 force constants by finite differences in VASP (5 atoms): 788 s on 8 vCPUs (AMD EPYC)."]}